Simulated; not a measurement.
{"formula": "Mg8Ag2Au", "space_group": "C2/m", "property": "orbital make-up of the electronic states", "method": {"name": "r²SCAN, with Löwdin's projections of the states", "program": "our DFT code", "known_error": "In our tests on 61 crystals, our DFT code and VASP agreed within 0.05 eV on a centre and 1 point on a share nine times in ten, but another choice of orbitals often changes a share by 10 to 60% of itself, and typically moves a centre by 0.1 eV, or by 0.3 for an early metal's d and 0.7 for a metal's p."}, "notes": ["Our DFT code projects the states on free atoms' orbitals, made orthogonal by Löwdin's method, and our own script averages over energy, so counts and shares are approximate.", "A shell's centre is the mean energy of the middle 80% of its filled states, over all its element's atoms, and its marks are the means around their 10% and 90% points. Its count includes its share of the bonds, so a formally empty shell has one too.", "Energies are from the Fermi level, and states are counted down to −12 eV. A shell may have gaps between its marks, so its centre is a mean and needn't be a level. Weight in a distant band can pull a mark far out, and the centre too.", "Densities of states are of both spins, and are converged to about 5%, except beside narrow peaks and in dips. Those at the Fermi level are averaged over about 0.1 eV, so beside a steep edge they take in its tail.", "These states are calculated without spin–orbit coupling, which would split Au 5d."], "caution": "Some of these results are doubtful; see the notes after them.", "values": {"filled_shells": {"Ag 4d": {"electrons_per_atom": 9.9, "centre_eV": -5.48, "lower_mark_eV": -5.8, "upper_mark_eV": -5.1}, "Au 5d": {"electrons_per_atom": 9.8, "centre_eV": -5.23, "lower_mark_eV": -5.6, "upper_mark_eV": -4.6}}, "states_at_the_fermi_level_per_eV_per_atom": 0.31, "mean_states_per_eV_per_atom_in_ranges_from_the_fermi_level": {"−1.5 to 0 eV": 0.34, "−0.3 to 0 eV": 0.31, "0 to 0.3 eV": 0.29, "0 to 1.5 eV": 0.29}, "shares_at_the_fermi_level_percent": {"Ag 4d": 1, "Au 5d": 1, "the rest": 98}, "states_at_the_fermi_level_per_eV_per_atom_of_its_element": {"Ag 4d": 0.021, "Au 5d": 0.035}}, "structure": {"cell": {"a": 15.354, "b": 4.683, "c": 6.669, "beta": 113.41}, "sites": [["Mg", "4i", 0.1097, 0, 0.4343], ["Mg", "4i", 0.1637, 0, 0.9266], ["Mg", "4i", 0.3165, 0, 0.7522], ["Mg", "4i", 0.4807, 0, 0.2323], ["Ag", "4i", 0.3185, 0, 0.329], ["Au", "2a", 0, 0, 0]], "relaxed_in": "r²SCAN", "starting_structure": "a calculated one from the Alexandria database"}, "ground_state": {"method": "r²SCAN", "program": "our DFT code", "energy_above_hull_meV_per_atom": 36, "magnetic_order": "none"}, "notes_on_the_results": {"notes": ["Within 1.5 eV of the Fermi level the density of states, per eV and atom and averaged over about 0.1 eV, is highest (0.37) at −0.60 eV. Within 1.5 eV of the Fermi level it is lowest (0.27) at +1.05 eV.", "The rest of the states lies in shells that aren't named, such as most elements' outer s, or in no orbital, as between the atoms. At the Fermi level it is so large that the named shells are a poor description. Most metals' empty p shells aren't projected on, so their neighbours' counts and shares take in part of that weight."]}, "run_times": {"this_property": ["Our DFT code, r²SCAN single point with density of states (11 atoms, 384 k-points, 2,475-point k-mesh for the density of states): 60 s on 16 vCPUs (AMD EPYC)."]}}